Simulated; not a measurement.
{"material": "amorphous SiO₂/largely crystalline HfO₂ with an oxide layer of Sr", "family": "dipole layers between amorphous silica and largely crystalline hafnia", "design": {"dopant": "Sr", "codopant": null, "share": 50}, "added_cations_1e14_per_cm2": {"Sr": 7.26}, "method": "Learned potentials made this structure. NEP89 quenched the two films, and PET-MAD relaxed them, and then, with every mass set to 25 u, melted the middle of the stack at 5000 K, held it at 3200 K for 4.5 ps, cooled it to 1400 K in 9 ps and then to 100 K, and relaxed it. r²SCAN at 500 eV (PAW, Γ point, dipole correction) then relaxed it for up to 12 steps, towards 0.12 eV/Å. Atoms tagged 0 stayed where the potentials put them, and those tagged 2 moved as one body. The undoped stacks' and crystalline oxides' values were calculated beforehand in the DFT code, with the same PAW files. A threshold shift is the vacuum step of a blank, which is the same stack with a layer of HfO₂, less this stack's.", "check_against_measurements": "This method missed its check: for six elements, differences between mean shifts were 0.32 V off, where 0.25 was allowed and predicting no change gives 0.44. That supports a large change's direction, and not its size. The other quantities are unchecked. Measured with Sr alone, in other stacks: the most negative of five caps of unknown dose (Kirsch et al., Applied Physics Letters, 2008), whose shifts were 0.25 to 0.6 V in size (Sivasubramani et al., VLSI Symposium 2007).", "limits": "There is no silicon channel, gate metal or fixed charge, and the layer was put at the interface by hand. The potentials have no explicit long-range electrostatics. PET-MAD's energies favour large dipoles more than r²SCAN's do, so it probably exaggerates differences between layers. The slab's free faces can set its gap. The melt's height is fixed by an assumed volume for each oxide, which the added thickness mostly repeats.", "note": "This is one small glass. Its step scatters from glass to glass by 0.6 to 1.2 V, depending on the layer, so only the mean of many is a prediction. A state's shares are as the DFT code divides it among the atoms, and another division would give other shares.", "zero_of_the_shifts": "The blank only adds HfO₂ to HfO₂, which should shift nothing, yet its vacuum step lies 0.26 ± 0.05 V from that of the stack with no layer, for an unknown cause. So the zero of these shifts is unsure by about that much, and those from the blank were mostly more negative than the measured ones.", "threshold_shift_of_all_cells_V": {"mean": -1.185, "standard_error": 0.085, "cells": 127, "mean_from_the_stack_with_no_layer": -0.909}, "r2SCAN": {"vacuum_step_hafnia_less_silica_eV": 0.586, "slab_gap_eV": 3.686, "highest_filled_state_shares": {"O": 0.94, "Si": 0.0, "Hf": 0.03, "Sr": 0.03}, "lowest_empty_state_shares": {"O": 0.71, "Si": 0.23, "Hf": 0.0, "Sr": 0.06}, "threshold_shift_V": -2.513, "largest_force_left_eV_per_angstrom": 1.316, "dopants": {"Sr": {"effective_coordination_number": 5.25, "oxygen_bond_angstrom": 2.527, "share_of_its_oxygens_on_Si": 0.48, "share_of_its_oxygens_on_Hf": 0.61}}, "Si_O_Si_bridges": 41, "oxygens_on_one_Si": 14, "O_O_bonds": 0}, "structure_from_the_learned_potentials": {"cell_angstrom": [10.5, 10.5, 29.0], "elements": "O O O O Si O O Si Si Si O O Si O O O O Si Si O O O O O Si Si O Si O O O O O Si Si Si O Si Si Si Si O O O O O O Si O O O O O O O O O O Si Si Si O O Si O O Si O O O Si O O O O O Hf O O Hf O O O O Hf O O O O O O O Hf O Hf O Hf O O Hf O O Hf Hf Hf Hf O Hf Hf O O Hf O O Hf O O O O O O Hf Hf O Hf O O O O O Hf Hf Hf O O Hf O Hf O O Hf O O O O O O O Sr Sr O Sr Sr O O Sr Sr Sr Sr O", "tags": "1011010000011000100100010110010101111111100011011001010111101110100100012111122221221221111122111222111211122112121221212111211212122222122112221111111111111111", "positions_angstrom": [[3.364, 4.294, 12.207], [8.428, 9.501, 7.366], [1.303, 2.609, 9.496], [3.993, 6.854, 12.02], [6.46, 1.243, 5.89], [7.302, 6.692, 11.847], [7.334, 5.438, 5.607], [0.918, 10.482, 6.404], [5.293, 10.36, 8.135], [8.407, 6.592, 6.065], [3.147, 2.494, 5.973], [9.068, 8.621, 12.179], [7.689, 8.214, 11.443], [2.041, 4.934, 5.943], [6.105, 4.55, 7.857], [6.341, 0.931, 7.482], [5.23, 10.348, 9.703], [0.314, 2.493, 8.217], [7.405, 8.448, 8.062], [1.598, 0.102, 10.069], [0.814, 1.424, 7.127], [8.409, 8.034, 5.235], [5.873, 8.886, 7.673], [4.662, 5.245, 10.06], [0.693, 5.272, 6.811], [5.269, 10.194, 11.311], [5.47, 1.252, 11.822], [3.574, 0.929, 6.018], [9.287, 2.164, 8.61], [5.358, 2.748, 9.592], [3.861, 0.274, 7.494], [3.847, 9.547, 11.686], [2.281, 0.068, 5.506], [0.649, 9.557, 9.224], [3.416, 8.299, 12.658], [2.277, 3.3, 13.024], [6.293, 8.489, 15.765], [0.84, 6.482, 9.608], [9.075, 1.134, 9.899], [4.935, 7.783, 15.252], [4.415, 1.001, 18.957], [7.872, 6.982, 7.557], [10.147, 10.115, 5.456], [5.003, 0.852, 5.22], [6.505, 9.3, 11.812], [0.857, 8.096, 9.829], [0.218, 3.897, 7.476], [6.332, 2.278, 10.864], [2.08, 1.968, 12.02], [9.927, 5.966, 6.04], [1.153, 6.205, 8.039], [2.079, 5.89, 10.512], [7.592, 0.254, 5.23], [3.688, 2.191, 18.083], [3.555, 4.084, 7.984], [7.55, 1.289, 10.321], [4.419, 8.574, 13.905], [6.902, 3.606, 11.513], [1.222, 1.546, 10.732], [6.264, 4.364, 6.225], [3.496, 5.574, 11.184], [9.65, 10.181, 9.46], [10.038, 5.864, 10.26], [4.898, 4.13, 8.897], [10.114, 1.511, 11.141], [6.743, 2.852, 5.775], [3.355, 4.049, 6.358], [0.84, 3.993, 13.292], [0.94, 9.397, 7.608], [4.732, 4.597, 5.67], [8.635, 9.6, 5.757], [7.608, 8.233, 9.691], [4.556, 9.578, 21.965], [5.857, 1.416, 19.538], [9.466, 4.369, 15.78], [8.482, 4.513, 20.126], [1.61, 7.379, 16.416], [7.325, 0.832, 23.724], [2.027, 9.576, 21.758], [0.785, 2.578, 23.347], [7.325, 7.834, 23.736], [10.495, 6.823, 17.477], [7.325, 4.327, 23.73], [4.882, 4.332, 23.773], [7.853, 4.179, 16.904], [4.882, 7.826, 23.776], [4.56, 2.58, 21.96], [6.202, 8.312, 19.318], [7.647, 10.275, 17.798], [3.276, 4.301, 20.056], [5.209, 6.34, 18.294], [4.627, 10.277, 17.89], [6.03, 2.579, 23.353], [9.804, 9.578, 21.967], [0.866, 3.796, 15.521], [3.71, 8.221, 16.277], [7.426, 2.648, 19.67], [4.883, 0.831, 23.776], [7.276, 6.087, 21.775], [6.029, 9.578, 23.356], [0.74, 4.73, 19.502], [0.748, 7.528, 19.928], [9.59, 0.798, 17.288], [0.78, 6.079, 23.349], [1.957, 2.904, 19.1], [1.172, 9.594, 19.612], [0.906, 1.15, 18.74], [3.442, 7.828, 22.244], [6.024, 6.079, 23.356], [8.823, 0.061, 15.587], [9.862, 9.584, 18.649], [8.689, 7.83, 22.258], [2.798, 6.481, 17.858], [7.275, 9.58, 21.771], [6.766, 6.186, 19.456], [4.559, 6.081, 21.956], [10.137, 4.332, 23.778], [6.489, 3.754, 15.64], [2.078, 7.832, 23.722], [3.268, 0.704, 20.089], [9.805, 6.082, 21.963], [2.332, 6.069, 19.707], [7.841, 9.549, 19.575], [2.221, 9.089, 18.117], [3.445, 4.33, 22.241], [6.461, 4.104, 18.618], [8.456, 2.44, 17.813], [2.032, 2.581, 21.758], [3.456, 7.78, 20.142], [2.078, 4.326, 23.716], [4.305, 8.18, 18.334], [3.447, 0.829, 22.242], [8.693, 4.331, 22.256], [10.138, 0.83, 23.776], [9.808, 2.582, 21.964], [0.784, 9.576, 23.348], [8.512, 7.591, 20.089], [8.695, 0.83, 22.253], [2.078, 0.827, 23.712], [8.506, 0.909, 20.18], [9.856, 6.184, 19.235], [2.029, 6.085, 21.763], [10.136, 7.827, 23.78], [7.28, 2.584, 21.769], [0.711, 8.983, 15.641], [5.013, 6.198, 15.092], [2.75, 2.906, 14.519], [1.436, 5.828, 15.214], [6.426, 0.378, 15.941], [7.785, 5.41, 9.914], [8.072, 6.072, 17.92], [6.151, 5.019, 13.402], [0.249, 6.428, 12.802], [1.814, 3.728, 17.313], [0.388, 1.759, 15.993], [10.351, 10.118, 13.673], [4.322, 4.521, 16.879], [2.426, 0.389, 16.443], [8.667, 8.191, 16.468], [1.853, 8.259, 12.924]]}, "structure_after_r2SCAN": {"cell_angstrom": [10.5, 10.5, 29.0], "elements": "O O O O Si O O Si Si Si O O Si O O O O Si Si O O O O O Si Si O Si O O O O O Si Si Si O Si Si Si Si O O O O O O Si O O O O O O O O O O Si Si Si O O Si O O Si O O O Si O O O O O Hf O O Hf O O O O Hf O O O O O O O Hf O Hf O Hf O O Hf O O Hf Hf Hf Hf O Hf Hf O O Hf O O Hf O O O O O O Hf Hf O Hf O O O O O Hf Hf Hf O O Hf O Hf O O Hf O O O O O O O Sr Sr O Sr Sr O O Sr Sr Sr Sr O", "tags": "1011010000011000100100010110010101111111100011011001010111101110100100012111122221221221111122111222111211122112121221212111211212122222122112221111111111111111", "positions_angstrom": [[3.243, 4.359, 12.154], [8.428, 9.501, 7.366], [1.291, 2.618, 9.492], [4.224, 6.797, 11.901], [6.46, 1.243, 5.89], [7.533, 6.868, 11.873], [7.334, 5.438, 5.607], [0.918, 10.482, 6.404], [5.293, 10.36, 8.135], [8.407, 6.592, 6.065], [3.147, 2.494, 5.973], [9.073, 9.057, 11.912], [7.729, 8.399, 11.358], [2.041, 4.934, 5.943], [6.105, 4.55, 7.857], [6.341, 0.931, 7.482], [5.19, 10.379, 9.693], [0.314, 2.493, 8.217], [7.405, 8.448, 8.062], [1.573, 0.128, 10.076], [0.814, 1.424, 7.127], [8.409, 8.034, 5.235], [5.873, 8.886, 7.673], [4.692, 5.22, 10.055], [0.693, 5.272, 6.811], [5.247, 10.266, 11.298], [5.445, 1.316, 11.817], [3.574, 0.929, 6.018], [9.287, 2.164, 8.61], [5.344, 2.734, 9.57], [3.861, 0.274, 7.494], [3.884, 9.526, 11.707], [2.281, 0.068, 5.506], [0.634, 9.585, 9.226], [3.689, 8.201, 12.661], [2.18, 3.378, 13.032], [5.773, 9.082, 16.163], [0.861, 6.512, 9.599], [9.053, 1.143, 9.883], [4.964, 7.964, 15.306], [3.773, 1.715, 18.567], [7.872, 6.982, 7.557], [10.147, 10.115, 5.456], [5.003, 0.852, 5.22], [6.51, 9.408, 11.75], [0.813, 8.125, 9.846], [0.218, 3.897, 7.476], [6.318, 2.327, 10.851], [2.022, 2.024, 12.029], [9.927, 5.966, 6.04], [1.153, 6.205, 8.039], [2.176, 6.046, 10.398], [7.592, 0.254, 5.23], [3.043, 2.96, 17.796], [3.555, 4.084, 7.984], [7.533, 1.32, 10.33], [4.934, 8.383, 13.71], [6.897, 3.664, 11.464], [1.205, 1.575, 10.743], [6.264, 4.364, 6.225], [3.491, 5.584, 11.136], [9.636, 10.212, 9.402], [10.071, 5.892, 10.242], [4.898, 4.13, 8.897], [10.08, 1.54, 11.118], [6.743, 2.852, 5.775], [3.355, 4.049, 6.358], [0.706, 4.041, 13.179], [0.94, 9.397, 7.608], [4.732, 4.597, 5.67], [8.635, 9.6, 5.757], [7.579, 8.271, 9.658], [3.853, 10.327, 21.448], [5.155, 2.112, 19.251], [8.635, 5.114, 15.054], [7.719, 5.241, 19.644], [1.074, 7.848, 15.815], [6.622, 1.581, 23.208], [1.324, 10.325, 21.242], [0.082, 3.327, 22.83], [6.622, 8.583, 23.219], [9.945, 7.331, 16.93], [6.622, 5.076, 23.214], [4.179, 5.081, 23.256], [7.048, 4.864, 16.35], [4.178, 8.575, 23.259], [3.858, 3.329, 21.443], [5.587, 9.067, 18.811], [6.913, 11.548, 17.545], [2.596, 4.981, 19.569], [4.346, 6.991, 18.378], [3.947, 11.03, 17.439], [5.327, 3.328, 22.836], [9.1, 10.327, 21.451], [-0.023, 4.361, 15.136], [3.396, 8.202, 15.82], [6.78, 3.32, 19.12], [4.18, 1.58, 23.259], [6.573, 6.836, 21.258], [5.326, 10.327, 22.84], [0.117, 5.406, 19.075], [0.105, 8.214, 19.315], [8.89, 1.516, 16.966], [0.077, 6.828, 22.832], [1.184, 3.587, 18.809], [0.707, 10.147, 18.963], [0.255, 1.744, 18.263], [2.739, 8.578, 21.727], [5.322, 6.828, 22.84], [8.143, 0.544, 15.341], [9.138, 10.228, 18.082], [7.986, 8.579, 21.741], [2.061, 6.891, 17.334], [6.572, 10.329, 21.254], [6.18, 6.95, 19.063], [3.856, 6.83, 21.44], [9.434, 5.081, 23.261], [6.01, 3.661, 15.194], [1.375, 8.581, 23.206], [2.557, 1.322, 19.588], [9.102, 6.831, 21.446], [1.769, 6.8, 19.203], [7.211, 10.325, 19.068], [1.558, 9.704, 17.247], [2.742, 5.079, 21.724], [5.76, 4.687, 17.995], [8.093, 3.429, 17.4], [1.329, 3.33, 21.242], [2.595, 8.755, 19.51], [1.375, 5.075, 23.199], [3.78, 8.905, 17.81], [2.744, 1.578, 21.725], [7.99, 5.08, 21.739], [9.435, 1.579, 23.259], [9.105, 3.331, 21.447], [0.08, 10.325, 22.832], [7.869, 8.318, 19.594], [7.992, 1.579, 21.736], [1.375, 1.576, 23.196], [7.936, 1.668, 19.702], [9.225, 6.844, 18.702], [1.326, 6.834, 21.246], [9.433, 8.576, 23.263], [6.577, 3.334, 21.253], [-0.215, 8.84, 14.603], [5.61, 6.438, 15.416], [2.795, 2.969, 14.434], [0.965, 6.123, 14.865], [5.764, 1.134, 15.516], [7.834, 5.473, 9.965], [7.424, 6.763, 17.516], [6.121, 5.222, 13.257], [-0.008, 7.18, 12.733], [0.967, 4.084, 16.891], [-0.366, 2.28, 15.372], [9.645, 10.952, 13.566], [3.614, 5.083, 16.718], [1.857, 1.599, 16.12], [8.197, 8.609, 15.892], [2.217, 8.049, 13.184]]}, "run_times": ["melt and quench of 2 cells with the learned potential PET-MAD, 64 runs (160 atoms): 2,060 to 5,392 s each on 4 vCPUs (AMD EPYC, Intel Xeon).", "r²SCAN relaxation, 127 runs (160 atoms): 83 to 706 s each on 16 vCPUs (AMD EPYC, Intel Xeon).", "HSE06 single point, 4 runs (160 atoms): 406 to 810 s each on 16 vCPUs (AMD EPYC, Intel Xeon)."]}